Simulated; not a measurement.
{"material": "amorphous SiO₂/largely crystalline HfO₂ with an oxide layer of 50% Ce and 50% Ga", "family": "dipole layers between amorphous silica and largely crystalline hafnia", "design": {"dopant": "Ce", "codopant": "Ga", "share": 50}, "added_cations_1e14_per_cm2": {"Ce": 3.63, "Ga": 3.63}, "method": "Learned potentials made this structure. NEP89 quenched the two films, and PET-MAD relaxed them, and then, with every mass set to 25 u, melted the middle of the stack at 5000 K, held it at 3200 K for 4.5 ps, cooled it to 1400 K in 9 ps and then to 100 K, and relaxed it. r²SCAN at 500 eV (PAW, Γ point, dipole correction) then relaxed it for up to 12 steps, towards 0.12 eV/Å. Atoms tagged 0 stayed where the potentials put them, and those tagged 2 moved as one body. The undoped stacks' and crystalline oxides' values were calculated beforehand in the DFT code, with the same PAW files. A threshold shift is the vacuum step of a blank, which is the same stack with a layer of HfO₂, less this stack's.", "check_against_measurements": "This method missed its check: for six elements, differences between mean shifts were 0.32 V off, where 0.25 was allowed and predicting no change gives 0.44. That supports a large change's direction, and not its size. The other quantities are unchecked. No measured shift was compared for Ce. No measured shift was compared for Ga.", "limits": "There is no silicon channel, gate metal or fixed charge, and the layer was put at the interface by hand. The potentials have no explicit long-range electrostatics. PET-MAD's energies favour large dipoles more than r²SCAN's do, so it probably exaggerates differences between layers. The slab's free faces can set its gap. The melt's height is fixed by an assumed volume for each oxide, which the added thickness mostly repeats.", "note": "This is one small glass. Its step scatters from glass to glass by 0.6 to 1.2 V, depending on the layer, so only the mean of many is a prediction. A state's shares are as the DFT code divides it among the atoms, and another division would give other shares.", "zero_of_the_shifts": "The blank only adds HfO₂ to HfO₂, which should shift nothing, yet its vacuum step lies 0.26 ± 0.05 V from that of the stack with no layer, for an unknown cause. So the zero of these shifts is unsure by about that much, and those from the blank were mostly more negative than the measured ones. This layer's mean shift is negative from the blank and positive from the stack with no layer, so the calculation doesn't show which way it moves a threshold.", "threshold_shift_of_all_cells_V": {"mean": -0.253, "standard_error": 0.059, "cells": 126, "mean_from_the_stack_with_no_layer": 0.024}, "r2SCAN": {"vacuum_step_hafnia_less_silica_eV": -1.681, "slab_gap_eV": 1.171, "highest_filled_state_shares": {"Si": 0.0, "O": 0.94, "Hf": 0.05, "Ce": 0.01, "Ga": 0.0}, "lowest_empty_state_shares": {"Si": 0.0, "O": 0.04, "Hf": 0.0, "Ce": 0.96, "Ga": 0.0}, "threshold_shift_V": 0.154, "largest_force_left_eV_per_angstrom": 0.097, "dopants": {"Ce": {"effective_coordination_number": 4.71, "oxygen_bond_angstrom": 2.23, "share_of_its_oxygens_on_Si": 0.48, "share_of_its_oxygens_on_Hf": 0.48}, "Ga": {"effective_coordination_number": 3.9, "oxygen_bond_angstrom": 1.846, "share_of_its_oxygens_on_Si": 0.46, "share_of_its_oxygens_on_Hf": 0.31}}, "Si_O_Si_bridges": 40, "oxygens_on_one_Si": 16, "O_O_bonds": 0}, "structure_from_the_learned_potentials": {"cell_angstrom": [10.5, 10.5, 29.0], "elements": "Si Si O O Si O Si O Si Si O O O O O O Si O O Si O O Si O O O O O Si O O O O Si O O Si Si O O Si O Si Si O O Si Si O O O O O O Si O O O O O O O Si O O Si O Si Si O O Si O O O Hf Hf O Hf Hf O Hf Hf O O O O O O Hf O O O O O O O O O Hf Hf O O O Hf Hf O O O Hf O O O O Hf O Hf O O Hf Hf O Hf Hf Hf Hf O O O O O Hf O Hf O O O O O Hf O O O Hf O O Ce Ga Ga Ce O O Ga O O O O O O Ga Ce O O O Ce O", "tags": "1010111100011110001000011011000000011001111000111010100111000110000100011122122211121221221112212221211211121222212111221211212111222211212111221111111111111111111111", "positions_angstrom": [[9.933, 4.991, 10.81], [3.743, 7.962, 6.187], [8.498, 4.512, 11.436], [6.683, 7.696, 8.082], [10.174, 7.99, 16.828], [1.292, 7.884, 9.485], [6.37, 9.634, 12.024], [2.714, 5.63, 9.239], [7.82, 4.75, 7.24], [2.595, 2.684, 7.517], [5.491, 1.182, 6.354], [1.189, 2.121, 13.085], [8.085, 3.666, 19.282], [4.314, 1.755, 14.112], [6.272, 10.008, 10.447], [7.615, 5.301, 8.759], [2.109, 6.927, 8.497], [10.08, 1.79, 8.353], [6.14, 6.718, 10.503], [6.416, 6.373, 8.967], [4.412, 10.348, 8.316], [3.906, 3.559, 7.836], [4.159, 0.345, 6.779], [9.809, 7.716, 13.244], [5.289, 8.453, 12.286], [9.396, 4.462, 7.077], [6.519, 3.353, 12.92], [4.356, 1.173, 10.712], [6.806, 7.455, 6.47], [1.114, 6.364, 7.365], [6.284, 1.548, 8.85], [2.072, 2.208, 8.953], [2.573, 7.153, 5.335], [4.028, 4.717, 8.957], [5.128, 5.672, 8.304], [0.099, 3.876, 9.834], [10.166, 7.838, 9.542], [6.64, 1.864, 7.285], [7.368, 5.939, 6.215], [2.997, 4.316, 13.596], [10.377, 1.496, 12.417], [8.943, 8.549, 17.761], [9.466, 9.025, 12.285], [9.496, 8.738, 6.542], [3.752, 9.564, 5.887], [1.523, 3.654, 6.843], [8.121, 3.736, 12.816], [0.526, 2.346, 9.525], [4.428, 4.014, 10.383], [0.493, 5.216, 5.147], [4.128, 6.124, 12.233], [6.892, 3.44, 7.008], [2.076, 6.889, 13.833], [9.544, 8.254, 8.104], [1.056, 6.641, 5.773], [9.699, 6.363, 9.973], [9.779, 8.871, 10.718], [0.204, 1.45, 10.821], [3.296, 7.754, 7.752], [2.926, 1.389, 6.626], [8.011, 1.134, 6.887], [10.054, 10.429, 12.816], [3.342, 5.929, 13.659], [10.473, 7.84, 5.59], [5.292, 7.533, 5.855], [9.605, 1.288, 6.859], [10.063, 10.273, 6.477], [5.281, 0.493, 9.572], [0.107, 3.94, 6.139], [7.954, 8.522, 6.0], [10.096, 2.412, 5.751], [5.52, 6.878, 11.976], [3.386, 2.355, 20.123], [5.886, 9.297, 20.239], [1.997, 4.103, 22.036], [8.717, 0.602, 23.418], [6.996, 2.276, 18.184], [4.715, 7.608, 21.842], [3.47, 0.604, 23.427], [6.131, 2.354, 22.317], [8.078, 4.109, 16.842], [5.451, 0.42, 14.994], [2.01, 5.883, 18.49], [9.968, 4.106, 21.831], [1.714, 2.352, 15.902], [9.967, 0.605, 21.835], [4.766, 2.357, 23.794], [3.476, 9.397, 19.272], [4.716, 0.608, 21.839], [0.884, 5.854, 22.317], [3.506, 7.175, 17.693], [0.68, 7.474, 18.047], [8.621, 9.312, 20.158], [9.965, 7.605, 21.832], [1.996, 7.606, 22.037], [4.145, 9.518, 15.865], [10.014, 2.357, 23.791], [7.574, 9.355, 23.841], [7.574, 5.85, 23.846], [7.274, 9.498, 18.715], [6.131, 9.354, 22.319], [4.38, 6.357, 14.855], [6.579, 6.176, 16.314], [2.324, 2.354, 23.853], [9.898, 7.755, 19.754], [10.08, 0.51, 19.706], [2.948, 4.156, 18.22], [2.325, 9.355, 23.852], [0.676, 9.314, 20.233], [3.469, 7.604, 23.429], [7.246, 0.604, 22.026], [4.716, 4.112, 21.842], [1.996, 0.604, 22.039], [0.786, 0.452, 18.147], [0.883, 2.354, 22.321], [5.922, 2.298, 20.058], [7.071, 5.531, 18.323], [5.961, 0.449, 18.255], [10.015, 9.35, 23.792], [8.72, 7.6, 23.418], [9.902, 4.213, 19.672], [7.573, 2.352, 23.84], [4.41, 0.721, 19.652], [4.552, 7.681, 19.646], [0.882, 9.353, 22.32], [4.97, 7.64, 16.265], [7.246, 4.104, 22.027], [3.566, 1.205, 17.724], [0.542, 9.022, 15.998], [8.437, 0.868, 18.567], [7.243, 7.602, 22.034], [3.469, 4.104, 23.428], [10.015, 5.851, 23.789], [8.719, 4.101, 23.416], [0.676, 5.902, 20.167], [0.23, 2.406, 20.129], [4.766, 5.855, 23.803], [0.445, 5.235, 12.022], [2.323, 5.855, 23.848], [4.391, 4.016, 19.759], [0.434, 4.757, 14.837], [6.519, 8.771, 15.321], [4.768, 9.357, 23.798], [6.129, 5.852, 22.325], [6.068, 7.789, 18.176], [7.829, 8.97, 12.439], [7.774, 7.23, 14.488], [0.455, 6.2, 13.532], [1.592, 3.316, 14.387], [2.226, 9.974, 17.188], [5.724, 3.982, 18.114], [5.914, 5.826, 20.04], [9.729, 4.766, 16.251], [8.712, 6.154, 19.298], [9.049, 2.375, 12.818], [8.302, 4.66, 14.179], [6.601, 6.327, 13.048], [3.354, 5.958, 19.98], [6.159, 0.276, 13.124], [3.075, 2.809, 16.955], [4.433, 2.74, 12.139], [0.271, 4.667, 17.849], [4.335, 3.73, 15.952], [9.549, 6.712, 15.999], [6.136, 3.995, 15.294], [6.5, 1.805, 16.078]]}, "structure_after_r2SCAN": {"cell_angstrom": [10.5, 10.5, 29.0], "elements": "Si Si O O Si O Si O Si Si O O O O O O Si O O Si O O Si O O O O O Si O O O O Si O O Si Si O O Si O Si Si O O Si Si O O O O O O Si O O O O O O O Si O O Si O Si Si O O Si O O O Hf Hf O Hf Hf O Hf Hf O O O O O O Hf O O O O O O O O O Hf Hf O O O Hf Hf O O O Hf O O O O Hf O Hf O O Hf Hf O Hf Hf Hf Hf O O O O O Hf O Hf O O O O O Hf O O O Hf O O Ce Ga Ga Ce O O Ga O O O O O O Ga Ce O O O Ce O", "tags": "1010111100011110001000011011000000011001111000111010100111000110000100011122122211121221221112212221211211121222212111221211212111222211212111221111111111111111111111", "positions_angstrom": [[9.997, 5.052, 10.716], [3.743, 7.962, 6.187], [8.586, 4.512, 11.334], [6.683, 7.696, 8.082], [10.393, 8.197, 16.528], [1.316, 7.896, 9.489], [6.473, 9.73, 11.957], [2.713, 5.625, 9.236], [7.82, 4.75, 7.24], [2.595, 2.684, 7.517], [5.491, 1.182, 6.354], [1.334, 2.144, 13.022], [8.312, 3.964, 19.027], [4.359, 1.732, 14.005], [6.34, 10.007, 10.371], [7.615, 5.301, 8.759], [2.109, 6.927, 8.497], [10.08, 1.79, 8.353], [6.178, 6.802, 10.487], [6.416, 6.373, 8.967], [4.412, 10.348, 8.316], [3.906, 3.559, 7.836], [4.159, 0.345, 6.779], [9.946, 7.824, 13.084], [5.375, 8.587, 12.298], [9.396, 4.462, 7.077], [6.643, 3.478, 12.925], [4.384, 1.134, 10.702], [6.806, 7.455, 6.47], [1.114, 6.364, 7.365], [6.284, 1.548, 8.85], [2.072, 2.208, 8.953], [2.573, 7.153, 5.335], [4.028, 4.717, 8.957], [5.128, 5.672, 8.304], [0.144, 3.972, 9.696], [10.194, 7.906, 9.527], [6.64, 1.864, 7.285], [7.368, 5.939, 6.215], [3.144, 4.394, 13.468], [10.454, 1.609, 12.419], [9.14, 8.769, 17.416], [9.559, 9.153, 12.189], [9.496, 8.738, 6.542], [3.752, 9.564, 5.887], [1.523, 3.654, 6.843], [8.239, 3.86, 12.772], [0.525, 2.412, 9.485], [4.463, 4.036, 10.38], [0.493, 5.216, 5.147], [4.121, 6.319, 12.137], [6.892, 3.44, 7.008], [2.148, 6.943, 13.823], [9.544, 8.254, 8.104], [1.056, 6.641, 5.773], [9.672, 6.465, 9.994], [9.852, 9.038, 10.624], [0.167, 1.597, 10.817], [3.296, 7.754, 7.752], [2.926, 1.389, 6.626], [8.011, 1.134, 6.887], [10.086, 10.546, 12.792], [3.424, 6.016, 13.582], [10.473, 7.84, 5.59], [5.292, 7.533, 5.855], [9.605, 1.288, 6.859], [10.063, 10.273, 6.477], [5.298, 0.475, 9.547], [0.107, 3.94, 6.139], [7.954, 8.522, 6.0], [10.096, 2.412, 5.751], [5.546, 7.011, 11.94], [3.66, 2.603, 19.845], [6.16, 9.585, 19.94], [2.276, 4.38, 21.743], [8.996, 0.878, 23.124], [7.26, 2.544, 17.886], [4.994, 7.884, 21.549], [3.749, 0.881, 23.134], [6.41, 2.63, 22.024], [8.26, 4.287, 16.605], [5.677, 0.578, 14.875], [2.247, 6.142, 18.24], [10.246, 4.383, 21.538], [1.735, 2.55, 15.838], [10.245, 0.882, 21.542], [5.045, 2.634, 23.5], [3.711, 9.634, 19.074], [4.995, 0.884, 21.546], [1.162, 6.131, 22.024], [3.699, 7.466, 17.458], [0.907, 7.73, 17.763], [8.878, 9.583, 19.832], [10.244, 7.882, 21.539], [2.275, 7.883, 21.744], [4.333, 9.69, 15.697], [10.293, 2.633, 23.498], [7.853, 9.632, 23.548], [7.852, 6.126, 23.553], [7.516, 9.76, 18.392], [6.41, 9.631, 22.026], [4.488, 6.428, 14.768], [6.795, 6.4, 16.085], [2.602, 2.631, 23.56], [10.148, 8.032, 19.476], [10.32, 0.784, 19.404], [3.143, 4.399, 17.994], [2.603, 9.631, 23.559], [0.934, 9.585, 19.93], [3.747, 7.881, 23.136], [7.524, 0.88, 21.733], [4.995, 4.388, 21.549], [2.275, 0.881, 21.746], [0.945, 0.65, 17.808], [1.162, 2.63, 22.028], [6.187, 2.546, 19.748], [7.327, 5.77, 18.111], [6.192, 0.691, 17.902], [10.294, 9.627, 23.499], [8.999, 7.877, 23.125], [10.143, 4.48, 19.411], [7.852, 2.628, 23.547], [4.682, 0.957, 19.368], [4.794, 7.946, 19.397], [1.161, 9.63, 22.027], [5.163, 7.844, 16.046], [7.525, 4.381, 21.734], [3.729, 1.355, 17.509], [0.766, 9.218, 15.696], [8.664, 1.136, 18.283], [7.522, 7.879, 21.74], [3.747, 4.38, 23.135], [10.294, 6.128, 23.496], [8.998, 4.378, 23.123], [0.937, 6.172, 19.888], [0.482, 2.673, 19.82], [5.044, 6.132, 23.51], [0.551, 5.29, 11.897], [2.602, 6.131, 23.555], [4.634, 4.266, 19.48], [0.548, 4.814, 14.624], [6.706, 8.979, 15.105], [5.046, 9.633, 23.505], [6.408, 6.128, 22.032], [6.277, 8.041, 17.906], [7.921, 9.027, 12.351], [7.943, 7.337, 14.295], [0.548, 6.28, 13.388], [1.731, 3.4, 14.258], [2.43, 10.096, 16.986], [5.938, 4.258, 17.816], [6.18, 6.087, 19.781], [9.911, 4.922, 16.044], [8.968, 6.43, 19.047], [9.188, 2.529, 12.916], [8.467, 4.945, 14.002], [6.583, 6.4, 13.025], [3.616, 6.216, 19.712], [6.338, 0.47, 12.963], [3.151, 2.958, 16.827], [4.533, 2.718, 12.088], [0.489, 4.921, 17.6], [4.419, 3.767, 15.74], [9.788, 6.884, 15.734], [6.203, 4.257, 15.158], [6.707, 2.081, 15.809]]}, "run_times": ["melt and quench of 2 cells with the learned potential PET-MAD, 64 runs (166 atoms): 2,570 to 5,156 s each on 4 vCPUs (AMD EPYC, Intel Xeon).", "r²SCAN relaxation, 128 runs (166 atoms): 388 to 4,850 s each on 16 vCPUs (AMD EPYC, Intel Xeon).", "HSE06 single point, 4 runs (166 atoms): 879 to 1,239 s each on 16 vCPUs (AMD EPYC, Intel Xeon)."]}